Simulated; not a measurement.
{"formula": "CsYbCl3", "space_group": "Pm-3m", "property": "orbital make-up of the electronic states", "method": {"name": "r²SCAN+rVV10, with Löwdin's projections of the states", "program": "our DFT code", "known_error": "In our tests on 61 crystals, our DFT code and VASP agreed within 0.05 eV on a centre and 1 point on a share nine times in ten, but another choice of orbitals often changes a share by 10 to 60% of itself, and typically moves a centre by 0.1 eV, or by 0.3 for an early metal's d and 0.7 for a metal's p."}, "notes": ["Our DFT code projects the states on free atoms' orbitals, made orthogonal by Löwdin's method, and our own script averages over energy, so counts and shares are approximate.", "A shell's centre is the mean energy of the middle 80% of its filled states, over all its element's atoms, and its marks are the means around their 10% and 90% points. Its count includes its share of the bonds, so a formally empty shell has one too.", "Energies are from the valence-band top, and states are counted down to −12 eV, or −17 for Cs 5p, Yb 5d and Cl 3p. A shell may have gaps between its marks, so its centre is a mean and needn't be a level. Weight in a distant band can pull a mark far out, and the centre too.", "The shares of the highest filled and the lowest empty state are means over any states that are degenerate with them. Those within 0.3 eV can differ, since a flatter band nearby can outweigh that state.", "The empty d shell of Cs isn't projected on, so the other atoms' shares take in part of that weight.", "The d shell of Yb is wide enough to take in part of the neighbours' states, so its weight in the filled states can be too high.", "These states are calculated without spin–orbit coupling, which would split Cs 5p and Yb 4f, and could mix or swap the make-up of the band edges.", "The remaining notes are on the crystal's structure and ground state.", "r²SCAN binds trivalent Yb too weakly, by about 0.6 eV for each Yb atom beyond its usual error, and divalent YbCl₂ by 0.4, in our tests against measurement.", "r²SCAN puts ytterbium's filled 4f states too high, so the real gap may be much wider than r²SCAN's.", "With spin–orbit coupling a gap in r²SCAN+rVV10 is usually too narrow, so it needn't be nearer the real one than the gap without."], "caution": "Some of these results are doubtful; see the notes after them.", "values": {"filled_shells": {"Cs 5p": {"electrons_per_atom": 5.9, "centre_eV": -10.88, "lower_mark_eV": -10.9, "upper_mark_eV": -10.8}, "Yb 5d": {"electrons_per_atom": 1.0, "centre_eV": -6.41, "lower_mark_eV": -8.1, "upper_mark_eV": -5.8}, "Yb 4f": {"electrons_per_atom": 13.9, "centre_eV": -0.1, "lower_mark_eV": -0.1, "upper_mark_eV": 0.0}, "Cl 3p": {"electrons_per_atom": 5.5, "centre_eV": -6.06, "lower_mark_eV": -6.9, "upper_mark_eV": -5.4}}, "shares_within_0.3_eV_of_the_valence_band_top_percent": {"Yb 4f": 99}, "shares_within_0.3_eV_of_the_conduction_band_bottom_percent": {"Yb 5d": 38, "Cl 3p": 1, "the rest": 61}, "shares_of_the_highest_filled_state_percent": {"Yb 4f": 98, "Cl 3p": 2}, "shares_of_the_lowest_empty_state_percent": {"the rest": 100}}, "structure": {"cell": {"a": 5.361}, "sites": [["Cs", "1a", 0, 0, 0], ["Yb", "1b", 0.5, 0.5, 0.5], ["Cl", "3c", 0, 0.5, 0.5]], "relaxed_in": "r²SCAN+rVV10", "starting_structure": "a calculated one from the Materials Project"}, "ground_state": {"method": "r²SCAN+rVV10", "program": "our DFT code", "energy_above_hull_meV_per_atom": 0, "magnetic_order": "none"}, "notes_on_the_results": {"notes": ["The highest energy at which Cs 5p holds most of the states is −10.81 eV, and the next band begins 2.85 eV above that.", "The rest of the states lies in shells that aren't named, such as most elements' outer s, or in no orbital, as between the atoms. At the conduction-band bottom it is so large that the named shells are a poor description. Most metals' empty p shells aren't projected on, so their neighbours' counts and shares take in part of that weight."]}, "run_times": {"this_property": ["Our DFT code, r²SCAN+rVV10 single point with density of states (5 atoms, 5×5×5 k-mesh, 11×11×11 k-mesh for the density of states): 11 s on 4 vCPUs (AMD EPYC)."]}}